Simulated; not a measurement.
{"formula": "MgCoRuGe", "space_group": "F-43m", "property": "magnetic moments under pressure", "method": {"name": "r²SCAN, from cells of slightly less and more volume with the shape and atoms relaxed, at 0 K", "program": "dft", "known_error": "In our tests of r²SCAN on three strongly magnetic metals, the net moment's fall with pressure was within 12% of the measured one in two of them, but three times too small in YFe₂, and in 29 crystals whose d ln m/d ln V was 1 or more, another meta-GGA found no magnetic order in half, and typically differed by a factor of two in the rest."}, "notes": ["The remaining notes are on the crystal's structure and ground state.", "r²SCAN puts the magnetic metals Cr, Fe and Co too low in energy beside many of their compounds, so one that has been made can seem unstable, most of all where that element is among its competing phases."], "caution": "The crystal's structure or ground state is in some doubt; see the notes after the results.", "structure": {"cell": {"a": 5.942}, "sites": [["Mg", "4a", 0, 0, 0], ["Co", "4c", 0.25, 0.25, 0.25], ["Ru", "4d", 0.75, 0.75, 0.75], ["Ge", "4b", 0.5, 0.5, 0.5]], "relaxed_in": "r²SCAN", "starting_structure": "a calculated one from the Open Quantum Materials Database"}, "values": {"log_moment_slope_with_log_volume": 4.21, "hydrostatic_bulk_modulus_GPa": 154}, "ground_state": {"method": "r²SCAN", "program": "dft", "energy_above_hull_meV_per_atom": 166, "magnetic_order": "antiferromagnetic"}, "notes_on_the_results": {"notes": ["With 2% less and more volume (steps of 0.02 in ln V), and the shape and atoms relaxed, in the same magnetic order, the pressure changes by +3.22 and −2.93 GPa, which is a bulk modulus of 154 GPa.", "The integral of the spin density's size, which is 0.33 μB per atom, changes by −8.86% when squeezed and by +8.00% when stretched, so d ln m/d ln V is 4.21.", "The remaining notes are on the crystal's structure and ground state.", "Only some starts reach its moments, and DFT often gives such a metal moments that the real one lacks, so this one's may not be real."]}, "run_times": {"this_property": ["r²SCAN relaxation in a fixed cell, 5 runs (8 atoms, 864 k-points, spin-polarised): from 26 s (1 step) to 35 s (2 steps) on 16 vCPUs (Intel Xeon), summing to 2.5 min."]}}